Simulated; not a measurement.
{"formula": "ZrS2", "space_group": "P-3m1", "property": "self-trapping of a carrier as a small polaron", "of": {"carrier": "electron"}, "method": {"name": "r²SCAN+rVV10 supercell at one k-point, searched from several distortions in PBEsol, with the carrier's self-interaction avoided by taking its energy from an orbital of the distorted, neutral cell and its forces from a run with a twentieth of it", "program": "VASP 6.6.1, with our DFT code for the permittivities", "known_error": "In 34 cases in oxides and halides, of which only three were free holes, it agreed with measurement on whether a carrier traps itself."}, "notes": ["A starting distortion around a single atom was calculated for Zr, and for no other element.", "The remaining notes are on the crystal's structure and ground state.", "A crystal with this formula and space group has been made, but this one began from another, predicted structure, and needn't have the same arrangement of atoms.", "The gap in r²SCAN+rVV10 is typically 20 to 30% too narrow, by our tests."], "values": {"trapping_energy_eV": 0.0}, "structure": {"cell": {"a": 3.674, "c": 5.862}, "sites": [["Zr", "1a", 0, 0, 0], ["S", "2d", "1/3", "2/3", 0.2461]], "relaxed_in": "r²SCAN+rVV10", "starting_structure": "a guess, made by putting other elements into another crystal's structure, and relaxing or resizing it with learned potentials"}, "ground_state": {"method": "r²SCAN+rVV10", "program": "our DFT code", "energy_above_hull_meV_per_atom": 0, "magnetic_order": "none"}, "notes_on_the_results": {"notes": ["The supercell has 54 atoms, and its images lie 11.0 Å apart. In that cell, at one mean-value k-point, away from Γ, VASP relaxed two starting distortions with PBEsol, in which none bound the electron, and then the likeliest of them with r²SCAN+rVV10. In r²SCAN+rVV10, at that k-point, the undistorted cell's lowest empty orbital is 82% on Zr and 18% on S, counting only what lies within spheres about the atoms, which would miss much of it if it is s-like.", "No self-trapped electron was found. From the likeliest starting structure it spread too far to count as localised in both functionals, even when the forces that it exerts on the atoms were artificially increased. So the trapping energy is given as 0. A large polaron, wider than the cell, isn't ruled out.", "The remaining notes are on the crystal's structure and ground state.", "The crystal's relaxation began in space group P-3m1 with 9 atoms in the primitive cell, and ended within 0.03 Å of a smaller cell in that group."]}, "run_times": {"this_property": ["Our DFT code, r²SCAN single point, 2 runs (3 atoms): 3 s (144 k-points) and 4 s (700 k-points) on 4 vCPUs (AMD EPYC).", "Our DFT code, r²SCAN single point with band energies, 2 runs (3 atoms, 144 k-points): 4 s (bands at 41 k-points) and 6 s (bands at 127 k-points) on 4 vCPUs (AMD EPYC).", "Our DFT code, r²SCAN DFPT Γ-point phonons, permittivity and Born charges with their ground state (3 atoms, 288 k-points, further k-points of its own for the field's response): 17 s on 4 vCPUs (Intel Xeon)."]}}